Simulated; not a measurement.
{"formula": "Zr6FeGe2", "space_group": "P-62m", "property": "relaxed structure and formation energy", "method": {"name": "r²SCAN", "program": "dft", "known_error": "On magnetic metals in our tests, it missed measured formation enthalpies by 0.08 eV per atom and volumes by 2% on average. Its competing phases and elements may have used any of our builds. Put on one zero, their energies agreed within 0.13 meV per atom in nine of ten, but about one magnetic run in fifty ended in another state."}, "notes": ["A learned potential took the relaxation's first steps, and DFT finished it. No distortion of lower symmetry was looked for, except any that an order of spins or orbitals brings, so the crystal may be unstable against one.", "The hull is built from a list of measured and predicted phases of these elements, in the same method. Most of those were relaxed by a learned potential and then loosely by DFT, which in a few left the potential's cell as it was.", "In our tests the cohesive energies of 22 transition metals missed by 0.4 eV per atom on average, and a compound carries its elements' errors in proportion.", "The states at the Fermi level are averaged over about 0.1 eV.", "A label such as Zr1 counts that element's sites, in the structure's order.", "The formation energy is relative to ω-Zr (lower in r²SCAN than its usual form), ferromagnetic bcc Fe and diamond Ge.", "Our list of phases has no other structure of this formula, so none was compared.", "r²SCAN puts the magnetic metals Cr, Fe and Co too low in energy beside many of their compounds, so one that has been made can seem unstable, most of all where that element is among its competing phases. In our tests, the formation energies of CoSb, Co₂P, Zr₂Co, HfCo₂, FeGe, FeSi and Cr₃Si lay about 0.1 to 0.2 eV per atom above measured ones, but those of Pt's alloys with Cr or Fe (CrPt₃, FePt, FePt₃ and Fe₃Pt) lay about as far below.", "r²SCAN can give a metal moments that are too large, or that the real one lacks, and can choose the wrong order."], "caution": "Some of these results are doubtful; see the notes after them.", "values": {"formation_energy_eV_per_atom": -0.503, "energy_above_hull_meV_per_atom": 68, "cohesive_energy_eV_per_atom": 5.68, "band_gap_eV": 0.0, "states_at_fermi_level_per_eV_per_atom": 0.81, "unenhanced_sommerfeld_coefficient_mJ_per_K2_per_mol_of_atoms": 1.92, "density_g_per_cm3": 6.93, "volume_Å3_per_atom": 19.94, "magnetic_order": "ferromagnetic", "kind_of_order_is_decided_in_this_method": false, "net_moment_μB_per_formula_unit": 2.89, "dimensions_of_bonding": 3, "is_polar": false, "nearest_neighbours_Å": {"Zr–Fe": 2.62, "Zr–Ge": 2.87}, "neighbours": {"Zr1": "4 Ge at 2.92 Å, 1 Fe at 3.07 Å and 8 Zr (2 at 3.15, 4 at 3.26 and 2 at 3.71 Å)", "Zr2": "2 Fe at 2.62 Å, 2 Ge at 2.87 Å and 10 Zr (8 at 3.15 to 3.26 and 2 at 3.71 Å)", "Fe": "9 Zr (6 at 2.62 and 3 at 3.07 Å)", "Ge": "9 Zr (3 at 2.87 and 6 at 2.92 Å)"}, "shortest_distances_of_other_pairs_Å": {"Fe–Fe": 3.71, "Ge–Ge": 3.71}, "lowest_mixture_of_other_formulas": [{"formula": "Zr2Ge", "space_group": "I4/mcm", "share_of_atoms": 0.667, "formation_energy_eV_per_atom": -0.806, "structure_is_by_analogy": true}, {"formula": "ZrFe2", "space_group": "Fd-3m", "share_of_atoms": 0.167, "formation_energy_eV_per_atom": -0.199, "structure_is_from": "the Materials Project"}, {"formula": "Zr", "share_of_atoms": 0.167}], "energy_above_that_mixture_meV_per_atom": 68}, "structure": {"cell": {"a": 7.473, "c": 3.71}, "sites": [["Zr", "3f", 0.4111, 0, 0], ["Zr", "3g", 0.7525, 0, 0.5], ["Fe", "1a", 0, 0, 0], ["Ge", "2d", "1/3", "2/3", 0.5]], "relaxed_in": "r²SCAN", "before_relaxation": {"source": "a calculated one from the Alexandria database", "space_group": "P-62m", "cell": {"a": 7.615, "c": 3.535}, "sites": [["Zr", "3f", 0.4097, 0, 0], ["Zr", "3g", 0.7517, 0, 0.5], ["Fe", "1a", 0, 0, 0], ["Ge", "2d", "1/3", "2/3", 0.5]]}}, "notes_on_the_results": {"notes": ["The relaxed crystal is itself among the listed phases, one built by analogy with a form of Zr₆FeSn₂.", "The magnetic order is undecided, since the lowest states are too close to rank with confidence."]}, "run_times": {"relaxation_and_ground_state": ["The learned potential PET-OMat, first guess at the structure, which DFT may not use (9 atoms): 9 s on 4 vCPUs (AMD EPYC).", "r²SCAN single point, 12 runs (9 atoms): from 15 s (297 k-points, light settings) to 55 s (624 k-points, spin-polarised) on 4 vCPUs (AMD EPYC), summing to 5.9 min.", "r²SCAN single point, 11 runs (spin-polarised): from 20 s (18 atoms, 162 k-points, light settings) to 2.1 min (36 atoms, 144 k-points, light settings) on 16 vCPUs, summing to 11 min.", "r²SCAN relaxation, 3 runs (spin-polarised): from 23 s (9 atoms, 275 k-points, 7 steps) to 2.0 min (36 atoms, 56 k-points, 5 steps) on 16 vCPUs (AMD EPYC), summing to 3.1 min.", "r²SCAN single point with band energies (9 atoms, 624 k-points, bands at 132 k-points, spin-polarised): 30 s on 16 vCPUs (AMD EPYC).", "Together these used 4.3 vCPU-hours."]}}